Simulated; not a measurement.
{"formula": "BiPS4", "space_group": "P2_1/c", "property": "relaxed structure and formation energy", "method": {"name": "r²SCAN+rVV10", "program": "dft", "known_error": "On layered crystals in our tests, it missed measured formation enthalpies by 0.08 eV per atom and volumes by 1.9% on average. Its competing phases and elements may have used any of our builds. Put on one zero, their energies agreed within 0.13 meV per atom in nine of ten, but about one magnetic run in fifty ended in another state."}, "notes": ["A learned potential took the relaxation's first steps, and DFT finished it. No distortion of lower symmetry was looked for, except any that an order of spins or orbitals brings, so the crystal may be unstable against one.", "The values with spin–orbit coupling rest on a further run, with no atom moved. All the others leave it out. In our tests on four compounds of Pb, formation energies lay 0.12 eV per atom below measured enthalpies on average without the coupling, and 0.03 below with it.", "The hull is built from a list of measured and predicted phases of these elements, in the same method. Most of those were relaxed by a learned potential and then loosely by DFT, which in a few left the potential's cell as it was.", "Without spin–orbit coupling, which lowers free atoms of Tl, Pb, Bi and Po, the cohesive energy is too high.", "A label such as S1 counts that element's sites, in the structure's order.", "Without spin–orbit coupling, the gap in r²SCAN+rVV10 of a compound of Pb, Bi or Po can be far wider than the real one, as it is in PbTe and Bi₂Te₃.", "With spin–orbit coupling a gap in r²SCAN+rVV10 is usually too narrow, so it needn't be nearer the real one than the gap without."], "structure": {"cell": {"a": 8.326, "b": 6.604, "c": 12.857, "beta": 122.56}, "sites": [["Bi", "4e", 0.0737, 0.1712, 0.1687], ["P", "4e", 0.2091, 0.2298, 0.4642], ["S", "4e", 0.0749, 0.7431, 0.5904], ["S", "4e", 0.2475, 0.5354, 0.8965], ["S", "4e", 0.2637, 0.0502, 0.8746], ["S", "4e", 0.3805, 0.2534, 0.1498]], "relaxed_in": "r²SCAN+rVV10", "before_relaxation": {"source": "a guess, made by putting other elements into another crystal's structure, and relaxing or resizing it with learned potentials", "space_group": "P2_1/c", "cell": {"a": 8.729, "b": 6.681, "c": 12.829, "beta": 121}, "sites": [["Bi", "4e", 0.0666, 0.1697, 0.1668], ["P", "4e", 0.2018, 0.2404, 0.4608], ["S", "4e", 0.0671, 0.7346, 0.5916], ["S", "4e", 0.2385, 0.5244, 0.8951], ["S", "4e", 0.252, 0.0434, 0.869], ["S", "4e", 0.3593, 0.2369, 0.143]]}}, "values": {"formation_energy_eV_per_atom": -0.382, "energy_above_hull_meV_per_atom": 0, "cohesive_energy_eV_per_atom": 3.45, "band_gap_eV": 2.23, "gap_is_direct": false, "least_direct_gap_eV": 2.27, "density_g_per_cm3": 4.1, "volume_Å3_per_atom": 24.83, "magnetic_order": "none", "formation_energy_with_spin_orbit_eV_per_atom": -0.325, "band_gap_with_spin_orbit_eV": 1.84, "least_direct_gap_with_spin_orbit_eV": 1.9, "dimensions_of_bonding": 2, "is_polar": false, "nearest_neighbours_Å": {"P–S": 2.02, "Bi–S": 2.75}, "neighbours": {"Bi": "7 S at 2.75 to 3.03 Å", "P": "4 S at 2.02 to 2.08 Å", "S1": "1 P at 2.08 Å and 2 Bi at 2.90 and 2.92 Å", "S2": "1 P at 2.06 Å and 2 Bi at 2.82 and 3.03 Å", "S3": "1 P at 2.05 Å and 2 Bi at 2.90 and 2.94 Å", "S4": "1 P at 2.02 Å and 1 Bi at 2.75 Å (P–S–Bi 91°)"}, "shortest_distances_of_other_pairs_Å": {"Bi–P": 3.35}, "lowest_mixture_of_other_formulas": [{"formula": "Bi4(P2S6)3", "space_group": "P2_1/c", "share_of_atoms": 0.778, "formation_energy_eV_per_atom": -0.376, "structure_is_by_analogy": true}, {"formula": "Bi2S3", "space_group": "Pnma", "share_of_atoms": 0.139, "formation_energy_eV_per_atom": -0.454, "structure_is_from": "the Materials Project"}, {"formula": "S", "share_of_atoms": 0.083}], "energy_above_that_mixture_meV_per_atom": -26}, "measured": ["Measured on BiPS4 (Ibca): density 4.18 g/cm³ (single crystal, directly measured density).", "Measured on BiPS4 (Ibca): volume 24.13 Å³/atom (diffraction)."], "notes_on_the_results": {"notes": ["Through its 7 S, Bi shares edges with 3 Bi and 3 P, and a corner with 1 P. Through its 4 S, P shares edges with 3 Bi, and a corner with 1 Bi.", "The strongest bonds, judged by their lengths, form layers, and the shortest contact between those is S–S at 3.56 Å.", "The formation energy is relative to rhombohedral Bi, black P (measured enthalpies usually start from red P or else from white P, which lies higher) and orthorhombic S₈.", "Another structure of this formula, a measured one (COD 2106745) in space group Ibca, lies 3 meV per atom below the crystal, which counts as a tie, and its volume is about 4% smaller.", "No moments survive from a start with parallel spins.", "The band gap is indirect, from a point near k = (0.34, 0, −0.04) to Γ. At their nearest, the two edges' k-points lie 0.30 Å⁻¹ apart. The least direct gap lies at a point near k = (0.23, 0, 0.03). Here k is in the reciprocal axes of the conventional cell."]}, "run_times": {"relaxation_and_ground_state": ["The learned potential PET-MAD, first guess at the structure, which DFT may not use (24 atoms): 19 s on 4 vCPUs (AMD EPYC).", "r²SCAN+rVV10 single point (24 atoms, 18 k-points, spin-polarised): 14 s on 16 vCPUs (AMD EPYC).", "r²SCAN+rVV10 single point (24 atoms, 12 k-points): 14 s on 4 vCPUs (AMD EPYC).", "r²SCAN+rVV10 relaxation, 2 runs (24 atoms): 15 s (72 k-points, 2 steps) and 20 s (18 k-points, 9 steps) on 16 vCPUs (AMD EPYC).", "r²SCAN+rVV10 single point with band energies, 3 runs (24 atoms, 18 k-points): from 16 s (bands at 41 k-points) to 19 s (bands at 56 k-points) on 16 vCPUs (AMD EPYC), summing to 52 s.", "r²SCAN+rVV10+SOC single point with band energies, 2 runs (24 atoms, 12 k-points): 21 s (bands at 14 k-points) and 21 s (with a search for the band edges over many further k-points) on 16 vCPUs (AMD EPYC).", "Together these used 40 vCPU-minutes."]}}